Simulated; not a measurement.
{"formula": "Sb2(SO4)3", "space_group": "P2_1/c", "property": "relaxed structure and formation energy", "method": {"name": "r²SCAN", "program": "dft", "known_error": "On oxides and halides in our tests, it missed measured formation enthalpies by 0.07 eV per atom and volumes by 1% on average. Its competing phases and elements may have used one too. Put on one zero, their energies agreed within 0.13 meV per atom in nine of ten, but about one magnetic run in fifty ended in another state."}, "notes": ["The values with spin–orbit coupling rest on a further run, with no atom moved. All the others leave it out.", "The hull is built from a list of measured and predicted phases of these elements, in the same method. Most of those were relaxed by a learned potential and then loosely by DFT, which in a few left the potential's cell as it was.", "A label such as Sb1 counts that element's sites, in the structure's order.", "The formation energy is relative to rhombohedral Sb, orthorhombic S₈ and O₂ molecules.", "The gap in r²SCAN is typically 20 to 30% too narrow, by our tests.", "With spin–orbit coupling a gap in r²SCAN is usually too narrow, so it needn't be nearer the real one than the gap without."], "caution": "Some of these results are doubtful; see the notes after them.", "structure": {"cell": {"a": 13.169, "b": 4.822, "c": 17.804, "beta": 126.43}, "sites": [["Sb", "4e", 0.1223, 0.1969, 0.4429], ["Sb", "4e", 0.3487, 0.0552, 0.7793], ["S", "4e", 0.1625, 0.6297, 0.6091], ["S", "4e", 0.1779, 0.6759, 0.3306], ["S", "4e", 0.4419, 0.0574, 0.6123], ["O", "4e", 0.0524, 0.5058, 0.5981], ["O", "4e", 0.0948, 0.5537, 0.2387], ["O", "4e", 0.1551, 0.5606, 0.3989], ["O", "4e", 0.1361, 0.5912, 0.0705], ["O", "4e", 0.1702, 0.5248, 0.8338], ["O", "4e", 0.2072, 0.057, 0.0666], ["O", "4e", 0.2712, 0.641, 0.7112], ["O", "4e", 0.3128, 0.5882, 0.3714], ["O", "4e", 0.3184, 0.0663, 0.5193], ["O", "4e", 0.4339, 0.5474, 0.1851], ["O", "4e", 0.4701, 0.1115, 0.3938], ["O", "4e", 0.4849, 0.1422, 0.1313]], "relaxed_in": "r²SCAN", "before_relaxation": {"source": "a calculated one from the Open Quantum Materials Database", "space_group": "P2_1/c", "cell": {"a": 12.929, "b": 4.691, "c": 17.372, "beta": 126.12}, "sites": [["Sb", "4e", 0.1053, 0.1822, 0.4324], ["Sb", "4e", 0.3585, 0.0906, 0.7836], ["S", "4e", 0.167, 0.6329, 0.6094], ["S", "4e", 0.172, 0.6752, 0.3228], ["S", "4e", 0.4408, 0.0587, 0.6039], ["O", "4e", 0.0535, 0.5044, 0.5983], ["O", "4e", 0.0936, 0.5436, 0.228], ["O", "4e", 0.1338, 0.5697, 0.3852], ["O", "4e", 0.138, 0.5734, 0.0732], ["O", "4e", 0.1638, 0.5148, 0.8221], ["O", "4e", 0.208, 0.0498, 0.0615], ["O", "4e", 0.2779, 0.6356, 0.7131], ["O", "4e", 0.3091, 0.5731, 0.3716], ["O", "4e", 0.3151, 0.041, 0.5117], ["O", "4e", 0.4458, 0.5604, 0.1844], ["O", "4e", 0.4628, 0.0993, 0.4017], ["O", "4e", 0.4737, 0.1262, 0.1192]]}}, "values": {"formation_energy_eV_per_atom": -1.384, "energy_above_hull_meV_per_atom": 0, "cohesive_energy_eV_per_atom": 4.21, "band_gap_eV": 4.72, "gap_is_direct": false, "least_direct_gap_eV": 4.77, "density_g_per_cm3": 3.88, "volume_Å3_per_atom": 13.38, "magnetic_order": "none", "formation_energy_with_spin_orbit_eV_per_atom": -1.378, "band_gap_with_spin_orbit_eV": 4.61, "least_direct_gap_with_spin_orbit_eV": 4.66, "dimensions_of_bonding": 3, "is_polar": false, "nearest_neighbours_Å": {"S–O": 1.45, "Sb–O": 2.02}, "neighbours": {"Sb1": "7 O at 2.07 to 2.85 Å [2 more O at 3.26 to 3.31 Å]", "Sb2": "5 O at 2.02 to 2.56 Å [2 more O at 3.00 to 3.02 Å]", "S1, S2 and S3": "4 O at 1.45 to 1.53 Å", "O1, O4, O5, O10 and O11": "1 S at 1.45 to 1.47 Å and 1 Sb at 2.33 to 2.60 Å (S–O–Sb 119 to 144°)", "O2": "1 S at 1.45 Å and 1 Sb at 2.85 Å (S–O–Sb 139°)", "O3, O6, O7, O8, O9 and O12": "1 S at 1.48 to 1.53 Å and 1 Sb at 2.02 to 2.24 Å (S–O–Sb 118 to 145°)"}, "lowest_mixture_of_other_formulas": [{"formula": "Sb2O(SO4)2", "space_group": "P4_12_12", "share_of_atoms": 0.574, "formation_energy_eV_per_atom": -1.409, "structure_is_from": "the Materials Project"}, {"formula": "Sb2S6O21", "space_group": "P-1", "share_of_atoms": 0.426, "formation_energy_eV_per_atom": -1.288, "structure_is_from": "the Materials Project"}], "energy_above_that_mixture_meV_per_atom": -26}, "measured": ["Measured: formation enthalpy -574.2 kcal/mol (298 K).", "Measured: formation enthalpy -574.2 kcal/mol, or -1.465 eV/atom (298 K).", "Measured: volume 12.96 Å³/atom (diffraction)."], "notes_on_the_results": {"notes": ["DFT reaches this structure both by itself and after a learned potential has taken the relaxation's first steps. No distortion of lower symmetry was looked for, except any that an order of spins or orbitals brings, so the crystal may be unstable against one.", "Through its 7 O, Sb1 shares corners with 7 S. Through its 5 O, Sb2 shares corners with 5 S. Through its 4 O, each S shares corners with 4 Sb.", "Another structure of this formula, one from the Materials Project in space group P2_1/c too but with its atoms arranged differently, lies 19 meV per atom above the crystal.", "The relaxed crystal is itself among the listed phases, one from OQMD.", "No moments survive from a start with parallel spins.", "The band gap is indirect, from a point near k = (0.42, 0.47, 0.08) to Γ. The least direct gap lies at Γ. Here k is in the reciprocal axes of the conventional cell.", "Its band edges weren't searched for again with spin–orbit coupling, so its gap with that may be too wide."]}, "run_times": {"relaxation_and_ground_state": ["The learned potential PET-MAD, first guess at the structure, which DFT may not use (68 atoms): 30 s on 4 vCPUs (Intel Xeon).", "r²SCAN single point, 4 runs (68 atoms): from 15 s (8 k-points) to 40 s (12 k-points, spin-polarised) on 16 vCPUs (AMD EPYC), summing to 1.8 min.", "r²SCAN relaxation, 2 runs (68 atoms): 47 s (12 k-points, 7 steps) and 48 s (15 k-points, 10 steps) on 16 vCPUs (AMD EPYC).", "r²SCAN single point with band energies, 3 runs (68 atoms, 12 k-points): from 32 s (bands at 26 k-points) to 48 s (bands at 23 k-points) on 16 vCPUs (AMD EPYC), summing to 2.1 min.", "r²SCAN+SOC single point with band energies (68 atoms, 8 k-points, bands at 12 k-points): 82 s on 16 vCPUs (AMD EPYC).", "Together these used 1.9 vCPU-hours."]}}